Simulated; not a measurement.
{"formula": "LiBa4Ga5Se12", "space_group": "P-42_1c", "property": "relaxed structure and ground state", "method": {"name": "B3LYP", "program": "dft", "in_general": "The crystal is relaxed with density functional theory in a plane-wave PAW code, using B3LYP, a hybrid functional that was fitted to molecules, with a fifth of exact exchange, with spin. DFT starts from a learned potential's guess (PET-MAD or PET-OMat) where that lies near the starting structure, and from the starting structure too where the guess goes far. A few collinear magnetic orders are tried wherever a moment survives, and the relaxation keeps the starting symmetry unless such an order lowers it. All this is at 0 K, for perfectly ordered crystals, without zero-point energy, spin–orbit coupling, a Hubbard U or long-range dispersion forces. Here r²SCAN relaxes each crystal first and searches its magnetic orders. B3LYP then relaxes it again on a coarser k-mesh, and its energy is corrected to the usual mesh by the change that r²SCAN shows between the two. In HSE06, where we tested it, that leaves an error of about 2 meV per atom in an insulator, and up to 20 in a metal. Where both functionals give a crystal no moments and a gap of over 0.15 eV, and r²SCAN shows that the coarser mesh displaces its structure, that is corrected in the same way."}, "structure": {"cell": {"a": 14.01, "c": 6.651}, "sites": [["Li", "2a", 0, 0, 0], ["Ba", "8e", 0.0212, 0.3084, 0.0572], ["Ga", "2b", 0, 0, 0.5], ["Ga", "8e", 0.1426, 0.7568, 0.5548], ["Se", "8e", 0.016, 0.6429, 0.5576], ["Se", "8e", 0.0962, 0.9052, 0.7314], ["Se", "8e", 0.1958, 0.7899, 0.2102]], "relaxed_in": "B3LYP", "starting_structure": "a measured one from the Crystallography Open Database", "before_relaxation": {"space_group": "P-42_1c", "cell": {"a": 13.591, "c": 6.515}, "sites": [["Li", "2a", 0, 0, 0], ["Ba", "8e", 0.0224, 0.2997, 0.0478], ["Ga", "2b", 0, 0, 0.5], ["Ga", "8e", 0.1416, 0.7566, 0.553], ["Se", "8e", 0.0123, 0.6405, 0.5455], ["Se", "8e", 0.0896, 0.9, 0.7392], ["Se", "8e", 0.196, 0.7919, 0.2097]]}}, "values": {"volume_Å3_per_atom": 29.67, "density_g_per_cm3": 4.71, "formation_energy_eV_per_atom": -1.429, "band_gap_eV": 2.95, "least_direct_gap_eV": 2.95, "magnetic_order": "none"}, "measured": ["Measured at 93 K: a = 13.591 Å and c = 6.515 Å (Yin et al., Dalton Transactions, 2012; COD 7018053). The relaxed volume is 8.5% larger. In the measured cell, the relaxed fractional coordinates put every atom within 0.14 Å of its measured place. One Ba atom's nearest Li in the measured crystal lies at 4.10 Å, and in the relaxed one those two lie 4.35 Å apart. Either the calculation or the measurement may be at fault, since published coordinates are often much less sure than the cell."], "notes_on_the_results": {"notes": ["Relaxed LiBa₄Ga₅Se₁₂: space group P-42_1c, 44 atoms in the primitive cell, 29.67 Å³ per atom, 4.71 g/cm³", "Neighbours: Li has 4 Se at 2.60 Å [LiSe₄ tetrahedron, angles 93 to 118°]. Ba has 8 Se (7 at 3.37 to 3.56 and 1 at 4.04 Å) and 1 Ga at 3.95 Å [1 more Se at 4.26 Å]. Ga1 and Ga2 have 4 Se at 2.39 to 2.47 Å [GaSe₄ tetrahedron, angles 102 to 113°]. Se1 has 1 Ga at 2.39 Å and 4 Ba (2 at 3.37, 1 at 3.43 and 1 at 3.44 Å). Se2 has 2 Ga at 2.44 and 2.47 Å, 1 Li at 2.60 Å and 2 Ba at 3.45 and 4.04 Å. Se3 has 2 Ga at 2.46 Å (110° apart) and 2 Ba at 3.49 and 3.56 Å. The shortest Li–Ga distance is 3.33 Å and Ga–Ga 3.97 Å.", "Formation energy: −1.429 eV per atom, from bcc Li (space group Im-3m), bcc Ba (space group Im-3m), α-Ga (space group Cmce) and trigonal Se (space group P3_121).", "Magnetism: no moments.", "r²SCAN had relaxed the crystal to 28.05 Å³ per atom.", "Band gap (B3LYP): 2.95 eV, direct, at Γ. On this structure r²SCAN's gap is 2.19 eV, and direct."]}, "run_times": {"this_calculation": ["The learned potential PET-MAD, first guess at the structure, which DFT may not use (44 atoms): 14 s on 4 vCPUs (Intel Xeon).", "r²SCAN single point, 3 runs (44 atoms): from 24 s to 61 s (both of those: 32 k-points) on 16 vCPUs, summing to 1.9 min.", "r²SCAN single point (44 atoms, 4 k-points): 63 s on 4 vCPUs (Intel Xeon).", "r²SCAN relaxation (44 atoms, 8 k-points, 5 steps): 27 s on 16 vCPUs (AMD EPYC).", "B3LYP relaxation (44 atoms, 4 k-points, 7 steps): 2.5 min on 32 vCPUs (AMD EPYC).", "r²SCAN single point with band energies, 2 runs (44 atoms, 8 k-points): 41 s (bands at 14 k-points) and 94 s (bands at 46 k-points) on 16 vCPUs (AMD EPYC).", "B3LYP single point with band energies (44 atoms, 4 k-points, bands at 1 k-point): 55 s on 32 vCPUs (AMD EPYC).", "Together these used 3.1 vCPU-hours."]}}